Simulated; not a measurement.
{"formula": "Y2Hf2N3", "space_group": "C2/m", "property": "surface energy and work function", "of": {"face": "(1 0 0)", "termination": "half a plane of N, with Y at 1.30 Å beneath it as cut"}, "method": {"name": "r²SCAN on a slab", "program": "dft", "known_error": "In our r²SCAN tests, work functions were 0.2 eV too low on average and up to 0.7 (37 faces of 16 crystals), and five elements' mean surface energies within 21% of measurement; compounds' are untested."}, "notes": ["The surface stress is rough: in our test on one face of a metal, it went from 0.8 to 1.9 N/m with the mesh and the thickness.", "The cut leaves half of one plane on each side, and a face that ends in a whole plane can have very different values.", "The cut breaks 20.8 Y–Hf (3.33 Å), 10.4 Y–N (2.47 Å), 5.2 Hf–N (2.18 Å) and 5.2 Y–Y (3.60 Å) bonds per nm², for the two new faces together.", "The slab is bare and stoichiometric. A learned potential (PET-OMat) chose its cut and starting positions, from which r²SCAN relaxed it. A reconstruction may have been missed, and no other thickness was tried.", "The values leave out spin–orbit coupling."], "structure": {"cell": {"a": 11.476, "b": 3.37, "c": 5.707, "beta": 106.08}, "sites": [["Y", "4i", 0.3819, 0, 0.1521], ["Hf", "4i", 0.1407, 0, 0.348], ["N", "2a", 0, 0, 0], ["N", "4i", 0.2521, 0, 0.7378]], "relaxed_in": "r²SCAN", "starting_structure": "a calculated one from the Alexandria database", "slab": {"atoms": 42, "thickness_A": 16.5, "surface_cell": {"a": 3.37, "b": 11.41, "gamma": 90.0}}}, "values": {"surface_energy_J_per_m2": 2.27, "work_function_eV": 4.47, "tensile_surface_stress_averaged_over_directions_N_per_m": -0.9, "outer_atoms_move_out_from_slab_middle_A": {"N": -0.35}}, "ground_state": {"method": "r²SCAN", "program": "dft", "energy_above_hull_meV_per_atom": 45, "magnetic_order": "none"}, "notes_on_the_results": {"notes": ["Another cut of this face gives 2.36 J/m², as the mean of its two sides.", "Another cut of this face gives 2.2 J/m², as the mean of its two sides."]}, "run_times": {"this_property": ["The learned potential PET-OMat, first guess at the structure, which DFT may not use (7 atoms): 8 s on 4 vCPUs (Intel Xeon).", "The learned potential PET-OMat, screening and relaxations of candidate slabs, 3 runs (at most 112 atoms): from 29 s (1 face) to 97 s (16 faces) on 16 vCPUs, summing to 3.1 min.", "r²SCAN relaxation in a fixed cell (35 atoms, 36 k-points, cell with vacuum, 6 steps): 57 s on 16 vCPUs (AMD EPYC).", "r²SCAN single point (35 atoms, 72 k-points, cell with vacuum): 55 s on 16 vCPUs (AMD EPYC).", "r²SCAN single point, 2 runs (7 atoms): 40 s (1,944 k-points) and 3.0 min (2,040 k-points) on 4 vCPUs.", "r²SCAN relaxation in a fixed cell, 4 runs (cell with vacuum): from 43 s (21 atoms, 121 k-points, 6 steps) to 2.4 min (42 atoms, 42 k-points, 6 steps) on 16 vCPUs (AMD EPYC), summing to 5.8 min.", "r²SCAN single point, 7 runs: from 29 s (7 atoms, 2,040 k-points) to 2.5 min (42 atoms, 90 k-points, cell with vacuum) on 16 vCPUs (AMD EPYC), summing to 7.3 min.", "Together these used 5.1 vCPU-hours.", "These runs were for 5 cuts of its faces together."]}}